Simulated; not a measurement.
{"formula": "Nb2NiRh", "space_group": "P4/mmm", "property": "electric field gradients and quadrupole couplings", "method": {"name": "r²SCAN", "program": "our DFT code", "known_error": "In our tests on 74 crystals, 83 quadrupole couplings of various elements lay typically 10% from the measured ones, and within 25% four times in five, though small ones can be far off."}, "notes": ["The gradients are for atoms at rest. Vzz is the tensor's principal value of largest size. A coupling is the size of eQVzz/h, for the isotope's tabulated quadrupole moment Q (Stone, IAEA, INDC(NDS)-0833, 2021).", "The gradient at Ni is less sure than the known error says. In our repeats of gradients over 0.3 × 10²¹ V/m² that passed our other checks, our DFT code's and VASP's sizes differed by over a quarter at 17 of 48 sites of Ni and 12 of 44 of Ir, against 4% of all others."], "caution": "Some of these results are doubtful; see the notes after them.", "structure": {"cell": {"a": 3.917, "c": 3.869}, "sites": [["Nb", "2e", 0, 0.5, 0.5], ["Ni", "1a", 0, 0, 0], ["Rh", "1c", 0.5, 0.5, 0]], "relaxed_in": "r²SCAN", "starting_structure": "a calculated one from the Alexandria database"}, "values": {"sites": {"Nb": {"Vzz_1e21_V_per_m2": -2.13, "asymmetry": 0.23, "Vzz_axis": "along c", "isotope": "93Nb", "quadrupole_coupling_size_MHz": 16.4, "highest_NQR_line_MHz": 2.73}, "Ni": {"Vzz_1e21_V_per_m2": -1.71, "asymmetry": 0.0, "isotope": "61Ni", "quadrupole_coupling_size_MHz": 6.69, "highest_NQR_line_MHz": 3.35}, "Rh": {"Vzz_1e21_V_per_m2": 0.43, "asymmetry": 0.0}}}, "ground_state": {"method": "r²SCAN", "program": "our DFT code", "energy_above_hull_meV_per_atom": 55, "magnetic_order": "none"}, "notes_on_the_results": {"notes": ["By Löwdin's projections, Nb's d orbitals hold 4.36 electrons, and dxy + dx²−y² − (dxz + dyz)/2 − dz² is +0.19, with z along the axis of Vzz. These counts move charge from anions to cations, so they compare only between sites with like neighbours, and to about 0.03 electron. A positive imbalance makes Vzz more positive, but uneven p orbitals, which aren't counted, often outweigh it.", "At Ni and Rh, a coarser mesh of k-points may change the gradient by up to a quarter, or by 0.04 × 10²¹ V/m² where it is small."]}, "run_times": {"this_property": ["Our DFT code, r²SCAN single point with electric field gradients (4 atoms, 16,000 k-points): 18 s on 16 vCPUs (AMD EPYC).", "Our DFT code, r²SCAN single point with electric field gradients (4 atoms, 6,656 k-points): 25 s on 4 vCPUs (AMD EPYC).", "Our DFT code, r²SCAN single point (4 atoms, 3,528 k-points): 23 s on 4 vCPUs (AMD EPYC).", "Together these used 8.0 vCPU-minutes."]}}